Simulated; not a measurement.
{"formula": "Rb2PbPu3O12", "space_group": "R-3m", "property": "relaxed structure and formation energy", "method": {"name": "r²SCAN", "program": "dft", "known_error": "On compounds of Pa to Cm in our tests, with or without rVV10, it missed over 50 measured formation enthalpies by 0.07 to 0.08 eV per atom and 147 volumes by 2.2% on average."}, "notes": ["A learned potential took the relaxation's first steps, and DFT finished it. No distortion of lower symmetry was looked for, except any that an order of spins or orbitals brings, so the crystal may be unstable against one.", "The values with spin–orbit coupling rest on a further run, with no atom moved and the spins started along c. All the others leave it out. With Pa to Cm we haven't tested the coupling's effect on the formation energy against measurement, and it can differ much between functionals and between programs.", "The hull is built from a list of measured and predicted phases of these elements, in the same method. Most of those were relaxed by a learned potential and then loosely by DFT, which in a few left the potential's cell as it was.", "In our tests the cohesive energies of Th to Cm missed by up to 1 eV per atom.", "Without spin–orbit coupling, which lowers free atoms of Tl, Pb, Bi and Po, the cohesive energy is too high.", "The density takes Pu's mass number as 244.", "A label such as O1 counts that element's sites, in the structure's order.", "The formation energy is relative to bcc Rb, fcc Pb, distorted δ-Pu (not its usual form, antiferromagnetic in r²SCAN, unlike the real metal) and O₂ molecules.", "Our list of phases has no other structure of this formula, so none was compared.", "A partly filled 5f shell has several states in r²SCAN, and a calculation can end in one that is up to 0.1 eV per atom above the lowest, with another gap and another ranking of the magnetic orders.", "The moments on plutonium are the spins alone, without the orbital moment, which opposes the spin and is usually as large or larger. The real moments on plutonium, and their order, may be quite different, or they may vanish.", "Plutonium has no stable isotope, so this crystal is radioactive.", "Its gap is called direct or indirect in the zone of the magnetic cell, which is twice as large as the crystal's primitive cell and folds its bands. r²SCAN puts the filled 5f levels of plutonium too high and the empty ones too low, so the real gap may be much wider than r²SCAN's, as it was by 1.5 to 2 eV in our tests of three dioxides.", "Its band edges weren't searched for again with spin–orbit coupling, so its gap with that may be too wide. Its two gaps alone don't show whether spin–orbit coupling has inverted the bands.", "With spin–orbit coupling a gap in r²SCAN is usually too narrow, unless the bands are inverted, so it needn't be nearer the real one than the gap without.", "r²SCAN can choose the wrong magnetic order, or give one to a crystal that really has none."], "caution": "Some of these results are doubtful; see the notes after them.", "structure": {"cell": {"a": 8.023, "c": 16.638}, "sites": [["Rb", "6c", 0, 0, 0.395], ["Pb", "3a", 0, 0, 0], ["Pu", "9d", 0.5, 0, 0.5], ["O", "18h", 0.1257, 0.8743, 0.143], ["O", "18h", 0.1443, 0.8557, 0.7257]], "relaxed_in": "r²SCAN", "before_relaxation": {"source": "a calculated one from the Alexandria database", "space_group": "R-3m", "cell": {"a": 8.079, "c": 17.548}, "sites": [["Rb", "6c", 0, 0, 0.3857], ["Pb", "3a", 0, 0, 0], ["Pu", "9d", 0.5, 0, 0.5], ["O", "18h", 0.1257, 0.8743, 0.158], ["O", "18h", 0.1591, 0.8409, 0.7266]]}}, "values": {"formation_energy_eV_per_atom": -2.303, "energy_above_hull_meV_per_atom": 62, "cohesive_energy_eV_per_atom": 4.98, "band_gap_eV": 1.09, "gap_is_direct": false, "least_direct_gap_eV": 1.16, "density_g_per_cm3": 6.99, "volume_Å3_per_atom": 17.18, "magnetic_order": "antiferromagnetic", "kind_of_order_is_decided_in_this_method": false, "net_moment_μB_per_formula_unit": 0.0, "formation_energy_with_spin_orbit_eV_per_atom": -2.368, "band_gap_with_spin_orbit_eV": 0.76, "dimensions_of_bonding": 3, "is_polar": false, "nearest_neighbours_Å": {"Pu–O": 1.82, "Pb–O": 2.8, "Rb–O": 2.84}, "neighbours": {"Rb": "9 O (3 at 2.84, 3 at 3.19 and 3 at 3.59 Å) and 1 Rb at 3.49 Å [6 more O at 4.02 Å]", "Pb": "12 O (6 at 2.80 and 6 at 2.95 Å) [distorted PbO₁₂ icosahedron]", "Pu": "6 O (2 at 1.82 and 4 at 2.13 Å, the nearest two 180° apart) [PuO₆ octahedron, uneven bonds, angles 86 to 94°]", "O1": "2 Pu at 2.13 Å (141° apart), 1 Pb at 2.95 Å and 2 Rb at 3.19 and 3.59 Å", "O2": "1 Pu at 1.82 Å, 1 Pb at 2.80 Å and 1 Rb at 2.84 Å"}, "shortest_distances_of_other_pairs_Å": {"Pb–Pu": 3.61}, "lowest_mixture_of_other_formulas": [{"formula": "RbPuO4", "space_group": "P2_1/c", "share_of_atoms": 0.667, "formation_energy_eV_per_atom": -2.411, "structure_is_by_analogy": true}, {"formula": "PbO2", "space_group": "P4_2/mnm", "share_of_atoms": 0.167, "formation_energy_eV_per_atom": -0.964, "structure_is_from": "the Materials Project"}, {"formula": "PuO2", "space_group": "Fm-3m", "share_of_atoms": 0.167, "formation_energy_eV_per_atom": -3.581, "structure_is_from": "the Materials Project"}], "energy_above_that_mixture_meV_per_atom": 62}, "notes_on_the_results": {"notes": ["The lowest orders lie so close that the rougher and the final runs rank them differently, so the kind of order isn't decided.", "Through its 12 O, Pb shares faces with 6 Pu. Through its 6 O, Pu shares faces with 2 Pb, and corners with 4 Pu (Pu–O–Pu 141°). That count leaves out Rb.", "In its magnetic order, a distortion strains the crystal by up to 1.9% and shifts atoms by up to 0.08 Å, which is averaged out in the structure that is given. Before that averaging, 2/3 of Pu has 6 O (2 at 1.82, 2 at 2.05 and 2 at 2.13 Å) and 1/3 has 6 O (2 at 1.81 and 4 at 2.20 Å)."]}, "run_times": {"relaxation_and_ground_state": ["The learned potential PET-OMat, first guess at the structure, which DFT may not use (18 atoms): 12 s on 4 vCPUs (AMD EPYC).", "r²SCAN single point, 3 runs (18 atoms): from 23 s (4×4×4 k-mesh, light settings) to 50 s (3×3×3 k-mesh, spin-polarised) on 4 vCPUs (Intel Xeon), summing to 1.9 min.", "r²SCAN single point, 18 runs (spin-polarised): from 23 s (18 atoms, 4×4×4 k-mesh, light settings) to 5.4 min (36 atoms, 32 k-points, light settings) on 16 vCPUs (Intel Xeon), summing to 30 min.", "r²SCAN relaxation, 3 runs (spin-polarised): from 3.0 min (18 atoms, 5×5×5 k-mesh, 12 steps) to 13 min (36 atoms, 36 k-points, 8 steps) on 16 vCPUs (Intel Xeon), summing to 25 min.", "r²SCAN single point with band energies, 3 runs (36 atoms, spin-polarised): from 1.7 min (12 k-points, bands at 13 k-points) to 6.1 min (60 k-points, bands at 69 k-points) on 16 vCPUs (Intel Xeon), summing to 11 min.", "r²SCAN+SOC single point with band energies (36 atoms, 12 k-points, bands at 13 k-points): 9.6 min on 16 vCPUs (Intel Xeon).", "Together these used 20 vCPU-hours."]}}